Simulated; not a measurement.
{"formula": "Cu2MgSiTe3S", "space_group": "Cm", "property": "spin–orbit splittings at the band edges", "method": {"name": "r²SCAN with spin–orbit coupling", "program": "dft", "known_error": "In our tests on 11 semiconductors with no atom heavier than tellurium, r²SCAN's split-off energies were typically 5% under the measured ones (in Carrier and Wei, arXiv:cond-mat/0403409), while its gaps are usually too narrow, and its spin splittings have had only one test against measurement (Sakano et al., arXiv:1205.3005)."}, "notes": ["The bands, and so the gap, were made self-consistent with spin–orbit coupling, with no atom moved.", "Coordinates of k are in the reciprocal axes of the conventional cell.", "The remaining notes are on the crystal's structure and ground state.", "r²SCAN+rVV10 puts Cu's and Ag's filled d levels too high, so such a compound's gap is typically 0.6 to 1.1 eV too narrow, and can close."], "values": {"r²SCAN_gap_without_the_coupling_eV": 1.2, "r²SCAN_gap_with_the_coupling_eV": 1.11, "valence_top_at": "near k = (0, 0.02, 0)", "conduction_bottom_at": "near k = (1, 0.02, −0.5)", "valence_split_off_energy_eV": 0.33, "valence_spin_splitting_meV": 7, "valence_spin_splitting_coefficient_α_eV_Å": 0.22, "conduction_spin_splitting_meV": 8, "conduction_spin_splitting_coefficient_α_eV_Å": 0.25}, "structure": {"cell": {"a": 8.384, "b": 8.391, "c": 6.968, "beta": 125.8}, "sites": [["Cu", "4b", 0, 0.225, 0], ["Mg", "2a", 0.4545, 0, 0.4455], ["Si", "2a", 0.0048, 0, 0.4664], ["Te", "2a", 0.6314, 0, 0.2041], ["Te", "4b", 0.1253, 0.2365, 0.7413], ["S", "2a", 0.0916, 0, 0.2256]], "relaxed_in": "r²SCAN+rVV10", "starting_structure": "a calculated one from the Open Quantum Materials Database"}, "ground_state": {"method": "r²SCAN+rVV10", "program": "dft", "energy_above_hull_meV_per_atom": 87, "magnetic_order": "none"}, "notes_on_the_results": {"notes": ["Without the coupling, the valence edge at Γ has three levels within 155 meV. With it, the second pair of levels there lies 116 meV lower than the first, and the third 409 meV lower. That fits one threefold level which the crystal field has split, with a split-off energy of 334 meV, though the levels' orbitals weren't examined.", "Without the coupling, the conduction edge isn't a threefold level that lies clear of the other bands, so it gets no split-off energy.", "Spins at the valence edge: the band's two branches lie 6.7 meV apart. The edge lies 0.016 Å⁻¹ from Γ, where time reversal makes them meet, and 1.8 meV higher than the band there. Near Γ they part by 2αk, with a linear coefficient α of 0.22 eV Å along [0 1 0], 0.14 roughly along [1 0 1], and next to nothing at right angles to both. The spins circle round the point at right angles to k, in Rashba's pattern. Their component along any one axis makes up at most 60% of their squared length, with each direction of k weighted by its splitting squared. By the same measure, Rashba's pattern makes up 99%.", "Spins at the conduction edge: the band's two branches lie 7.9 meV apart. The edge lies 0.016 Å⁻¹ from the zone-boundary point k = (1, 0, −0.5), where time reversal makes them meet, and 1.6 meV lower than the band there. Near that point they part by 2αk, with a linear coefficient α of 0.25 eV Å along [0 1 0], 0.14 roughly along [1 0 −3], and next to nothing at right angles to both. The spins circle round the point at right angles to k, in Rashba's pattern. Their component along any one axis makes up at most 77% of their squared length, with each direction of k weighted by its splitting squared. By the same measure, Rashba's pattern makes up 90%."]}, "run_times": {"this_property": ["r²SCAN single point, 2 runs (8 atoms): 10 s (60 k-points) and 24 s (200 k-points) on 4 vCPUs (AMD EPYC).", "r²SCAN single point with band energies, 2 runs (8 atoms, 60 k-points): 10 s (bands at 21 k-points) and 30 s (bands at 106 k-points) on 4 vCPUs (AMD EPYC).", "r²SCAN+SOC single point with band energies (8 atoms, 60 k-points, with a search for the band edges over many further k-points): 42 s on 16 vCPUs (AMD EPYC).", "Together these used 16 vCPU-minutes."]}}